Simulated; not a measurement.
{"formula": "Tm6UO12", "space_group": "R-3", "property": "point defect", "of": {"defect": "Tm vacancy"}, "method": {"name": "HSE06 supercell at one k-point, with the atoms held where r²SCAN left them after a search in PBEsol, and corrected for its size", "program": "VASP 6.6.1, with our DFT code for the band gap and the permittivities, and pydefect 0.10.1 for the correction", "known_error": "This sort of defect wasn't checked systematically, but donors' levels deeper than 0.1 eV were 0.3 eV from measured ones on average, and anion vacancies' 0.5 eV; it binds localised holes less deeply than our study in r²SCAN, by up to 2 eV in the widest gaps."}, "notes": ["Charges from +3 to −3 were calculated, in a supercell of 76 atoms whose images lie 9.8 Å apart. There, at one mean-value k-point, away from Γ, VASP relaxed 51 defect structures with PBEsol, and then, with r²SCAN, the best at each charge that the defect held. A relaxation stops, often at its first step in the second functional, once it is predicted to gain under 4 meV more in the first or 8 meV in the second, and that gain is counted. One that runs out of steps may have up to 50 meV left. The size correction (after Kumagai and Oba) uses a static permittivity of 13.9 to 15.1 by axis.", "Only the nearest neighbours are listed, so longer bonds may be left out.", "The remaining notes are on the crystal's structure and ground state.", "Tm is calculated as trivalent, with its 4f electrons held in the core, so their moment and levels are left out. Its PAW file is pslibrary's, regenerated with an added f projector that was set by agreement with VASP.", "Tm's empty 4f level may really lie below the conduction band, and narrow the gap.", "Where empty 5f levels set the gap, that in r²SCAN can be far narrower than a hybrid functional's, and we haven't tested it against measurement.", "With spin–orbit coupling a gap in r²SCAN is usually too narrow, so it needn't be nearer the real one than the gap without.", "The ground state's values with spin–orbit coupling are our DFT code's without it, plus the changes that VASP finds in r²SCAN, since our DFT code can't add it with our PAW files that hold 4f electrons in the core."], "caution": "Some of these results are doubtful; see the notes after them.", "structure": {"cell": {"a": 9.787, "c": 9.18}, "sites": [["Tm", "18f", 0.0356, 0.2499, 0.6403], ["U", "3a", 0, 0, 0], ["O", "18f", 0.029, 0.2187, 0.3964], ["O", "18f", 0.0331, 0.1976, 0.8851]], "relaxed_in": "r²SCAN", "starting_structure": "a calculated one from the Open Quantum Materials Database"}, "values": {"host_band_gap_eV": 3.72, "stable_charges": null, "transition_levels": [{"charges": "+3/+1", "above_valence_band_eV": null, "below_conduction_band_eV": null}, {"charges": "+1/0", "above_valence_band_eV": null, "below_conduction_band_eV": null}, {"charges": "0/-2", "above_valence_band_eV": null, "below_conduction_band_eV": null}, {"charges": "-2/-3", "above_valence_band_eV": 1.84, "below_conduction_band_eV": 1.88}]}, "ground_state": {"method": "r²SCAN", "program": "our DFT code", "energy_above_hull_meV_per_atom": 0, "magnetic_order_without_4f_moments": "none"}, "notes_on_the_results": {"notes": ["VASP then ran HSE06 on six of the defect's structures and on the perfect cell, with the atoms held. Those are the states that were stable in r²SCAN or might become so, and the hybrid hasn't tested any other charge. The valence-band top is the perfect cell's highest level, moved by r²SCAN's step from its k-point to the true top, and the gap of 3.7 eV is HSE06's by our DFT code. These values leave out spin–orbit coupling, which narrows the ground state's gap by 0.18 eV. The 4f electrons of Tm are held in the core, so any band edge, level or trapping that they would bring is left out.", "As the Fermi level rises through the gap, the defect's charge seems to go from +3 to +1, then 0, then −2, then −3. (+3/+1) isn't settled: at a charge of +2, its electron might trap itself in so polar a crystal, and no distortion that would trap it was calculated. Whatever that state's energy, the charges +3 and +1 cross 0.74 eV above the valence-band top and 2.98 eV below the conduction-band bottom. The charge of +1 may not be stable at all, since the state at a charge of +2 may lie lower. (+1/0) isn't settled, and came out 1.50 eV above the valence-band top and 2.22 eV below the conduction-band bottom. (0/−2) isn't settled: at a charge of −1, a further hole may well be held like the one before it, but this method can't show by how much. Whatever that state's energy, the charges 0 and −2 cross 1.79 eV above the valence-band top and 1.93 eV below the conduction-band bottom. The charge of 0 may not be stable at all, since the state at a charge of −1 may lie lower. (−2/−3) lies 1.84 eV above the valence-band top and 1.88 eV below the conduction-band bottom.", "Counting from the valence-band top, the study from r²SCAN's energies, in the same gap, has (+3/+1) unsettled at 0.65 eV; (+1/0) at 1.46 eV; (0/−2) unsettled at 1.53 eV; (−2/−3) at 2.00 eV. That study's energy at a charge of −2 isn't plain r²SCAN's, whose self-interaction tends to spread a carrier. The trapped hole's energy is taken from its orbital, as calculated in the same structure without that carrier. Not all of that study's levels are settled.", "At a charge of −3, its 6 nearest O (at first 2.17 to 2.30 Å away) move by 0.1 to 0.4 Å outwards. At a charge of −2, with one unpaired electron and 70% of the atoms' spin on one O, its 6 nearest O (at first 2.17 to 2.30 Å away) move by 0.1 to 0.3 Å outwards. At a charge of 0, with one unpaired electron and 92% of the atoms' spin on two O, one O atom nearby moves 1.2 Å, and then has 1 O at 1.36 Å. At a charge of +1, one O atom nearby moves 2.1 Å, into the empty site, and then has 2 O at 1.46 to 1.51 Å. At a charge of +3, one O atom nearby moves 2.1 Å, into the empty site, and then has 2 O at 1.46 to 1.50 Å, and 5 atoms have between them formed 3 O–O bonds of 1.46 to 1.50 Å.", "At a charge of +1, HSE06 leaves a force of 1.4 eV/Å, net of any in the perfect cell, on an atom, so that state might gain up to some tenths of an eV by relaxing. With self-interaction taken out, the study in r²SCAN traps a hole 2.00 eV from the valence-band top, at a charge of −2. Methods can differ by half an eV or more on such a carrier, even on one structure.", "At a charge of −1 or above, the vacancy's holes can bond the anions around it in many ways. So further starting structures brought those anions together, or moved one towards the empty site. The most promising new structures, if any, were also relaxed in r²SCAN, and count where it finds them clearly lower. A still lower one isn't ruled out. Much of the conduction-band bottom lies on U, whose 5f levels r²SCAN misplaces, so the defect's levels are less sure than usual. Not every starting structure settled in the search for a distortion that traps a hole at a charge of −3, so a lower state at a charge of −2 may have been missed.", "HSE06 often makes so wide a gap too narrow, by a few tenths of an eV or, in the widest, by over 2 eV, so levels may lie further from one edge or both than is given, and one just inside the true gap may be missed.", "The remaining notes are on the crystal's structure and ground state.", "The ground state's band edges weren't searched for again with spin–orbit coupling, so its gap with that may be too wide."]}, "run_times": {"this_property": ["Our DFT code, r²SCAN single point (19 atoms, 54 k-points): 11 s on 4 vCPUs (AMD EPYC).", "Our DFT code, HSE06 single point with band energies (19 atoms, 54 k-points, bands at 1 k-point): 93 s on 16 vCPUs (AMD EPYC).", "Our DFT code, r²SCAN single point with band energies (19 atoms, 100 k-points, bands at 4 k-points): 16 s on 4 vCPUs (AMD EPYC).", "Our DFT code, r²SCAN DFPT Γ-point phonons, permittivity and Born charges with their ground state (19 atoms, 81 k-points, 200-point k-mesh for the field's response in a reduced basis): 10 min on 16 vCPUs (AMD EPYC).", "pydefect, finite-size charge corrections, 74 runs: 2 to 6 s each on 4 vCPUs, summing to 3.6 min.", "Its runs, timed or not, include those on the perfect crystal, and the semilocal search for the defect's structures."]}}